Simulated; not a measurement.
{"formula": "YFe2Al10", "space_group": "Cmcm", "property": "magnetic moments under pressure", "method": {"name": "r²SCAN, from cells of slightly less and more volume with the shape and atoms relaxed, at 0 K", "program": "dft", "known_error": "In our tests of r²SCAN on three strongly magnetic metals, the net moment's fall with pressure was within 12% of the measured one in two of them, but three times too small in YFe₂, and in 29 crystals whose d ln m/d ln V was 1 or more, another meta-GGA found no magnetic order in half, and typically differed by a factor of two in the rest."}, "caution": "The crystal's structure or ground state is in some doubt; see the notes after the results.", "values": {"log_moment_slope_with_log_volume": 13.5, "hydrostatic_bulk_modulus_GPa": 102}, "structure": {"cell": {"a": 8.882, "b": 10.086, "c": 8.914}, "sites": [["Y", "4c", 0, 0.1251, 0.25], ["Fe", "8d", 0.25, 0.25, 0], ["Al", "8e", 0.2275, 0, 0], ["Al", "8f", 0, 0.1596, 0.5973], ["Al", "8f", 0, 0.3755, 0.0506], ["Al", "8g", 0.1506, 0.6288, 0.25], ["Al", "8g", 0.228, 0.3603, 0.25]], "relaxed_in": "r²SCAN", "starting_structure": "a calculated one from the Materials Project"}, "ground_state": {"method": "r²SCAN", "program": "dft", "energy_above_hull_meV_per_atom": 0, "magnetic_order": "antiferromagnetic"}, "notes_on_the_results": {"notes": ["With 2% less and more volume (steps of 0.02 in ln V), and the shape and atoms relaxed, in the same magnetic order, the pressure changes by +2.14 and −1.94 GPa, which is a bulk modulus of 102 GPa. Each 1% of volume changes a by 0.33%, b by 0.30% and c by 0.37%.", "The integral of the spin density's size, which is 0.19 μB per atom, changes by −29.84% when squeezed and by +24.27% when stretched, so d ln m/d ln V is 13.53.", "The remaining notes are on the crystal's structure and ground state.", "Only some starts reach its moments, and DFT often gives such a metal moments that the real one lacks, so this one's may not be real."]}, "run_times": {"this_property": ["r²SCAN relaxation in a fixed cell, 7 runs (52 atoms, 120 k-points, spin-polarised): from 2.0 min (2 steps) to 3.9 min (4 steps) on 16 vCPUs (AMD EPYC), summing to 20 min."]}}